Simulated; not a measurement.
{"formula": "C6H9ClN2O6S", "space_group": "P2_1", "property": "refractive index and optical absorption", "method": {"name": "r²SCAN+rVV10 by independent particles, moved to HSE06's gap, without excitons, local fields, phonons or spin–orbit coupling", "program": "dft", "known_error": "In our tests on three crystals of molecules or rare-gas atoms the refractive index was 6 to 9% too high, partly because their relaxed cells are denser than the measured ones."}, "notes": ["Local fields, which are strong in a molecule or a molecular ion, would lower the index most along its bonds, and can halve the birefringence, though they hardly changed a carbonate's.", "The onsets rest on HSE06's gap, which is too narrow in such crystals, and leave out excitons, which lower a real edge and so take back much of that error, or reverse it. In our two tests, that gap lay 0.3 and 0.4 eV above the measured edge of absorption.", "Coordinates of k are in the reciprocal axes of the conventional cell.", "The remaining notes are on the crystal's structure and ground state.", "In a crystal of molecules, the gap in r²SCAN+rVV10 was typically 35 to 45% narrower than by G₀W₀ in our tests."], "values": {"refractive_index_at_long_wavelengths": 1.72, "electronic_permittivity": 2.96, "refractive_index_at_589_nm": 1.75, "refractive_index_at_589_nm_by_polarisation": {"at 26° from a": 1.69, "along b": 1.72, "at 22° from c": 1.84}, "birefringence_at_long_wavelengths": 0.133, "birefringence_at_589_nm": 0.152, "abbe_number": 32, "onset_of_direct_absorption_at_1_per_μm_eV": 5.19, "onset_above_band_gap_eV": 0.11, "onset_of_direct_absorption_at_10_per_μm_eV": 5.27, "direct_absorption_at_589_nm_per_μm": 0, "efficiency_of_an_ideal_solar_cell_0.5_μm_thick_by_direct_absorption_percent": 0.0}, "structure": {"cell": {"a": 4.805, "b": 10.358, "c": 9.669, "beta": 94.26}, "sites": [["C", "2a", 0.0015, 0, 0.4771], ["C", "2a", 0.0703, 0.0321, 0.3446], ["C", "2a", 0.0669, 0.6338, 0.7232], ["C", "2a", 0.2013, 0.5708, 0.4615], ["C", "2a", 0.2731, 0.7043, 0.6638], ["C", "2a", 0.3407, 0.6726, 0.5309], ["H", "2a", 0.0574, 0.2637, 0.1318], ["H", "2a", 0.1096, 0.1258, 0.8041], ["H", "2a", 0.105, 0.9211, 0.5329], ["H", "2a", 0.1734, 0.1127, 0.1093], ["H", "2a", 0.1574, 0.6495, 0.9348], ["H", "2a", 0.1785, 0.7228, 0.1923], ["H", "2a", 0.2285, 0.9781, 0.2954], ["H", "2a", 0.3777, 0.783, 0.7203], ["H", "2a", 0.5014, 0.7258, 0.482], ["O", "2a", 0.1063, 0.3882, 0.9313], ["O", "2a", 0.1622, 0.4048, 0.2622], ["O", "2a", 0.4343, 0.0554, 0.7231], ["O", "2a", 0.4642, 0.8073, 0.9709], ["O", "2a", 0.4716, 0.3426, 0.787], ["O", "2a", 0.4939, 0.0213, 0.059], ["N", "2a", -0.007, 0.6672, 0.8627], ["N", "2a", 0.1002, 0.6313, 0.1856], ["S", "2a", 0.2736, 0.5321, 0.2895], ["Cl", "2a", 0.4057, 0.3891, 0.9222]], "relaxed_in": "r²SCAN+rVV10", "starting_structure": "a measured one from the Crystallography Open Database"}, "ground_state": {"method": "r²SCAN+rVV10", "program": "dft", "energy_above_hull_meV_per_atom": 514, "magnetic_order": "none"}, "notes_on_the_results": {"notes": ["Every transition is moved up by 0.77 eV, which makes the least direct gap 5.17 eV, as in HSE06. The band gap in HSE06 is 5.08 eV, and without phonons nothing is absorbed between the two.", "The transition across r²SCAN+rVV10's least direct gap, at the zone-boundary point k = (0.5, 0, 0), is weak: its Kane energy 2|p|²/m is 0.51 eV, as a mean over polarisations. The first transition at that point whose mean Kane energy is 1 eV or more lies 0.08 eV higher. But absorption is strong just above that gap, so the transition across the least direct gap doesn't describe the edge.", "The polarisations' onsets lie close together: their spread, from where one reaches 1 per μm to where all do, is 0.07 eV.", "Up to 12 eV, the mean ε₂, smoothed by 0.1 eV, has peaks of 4.4 at 5.5 eV, 4.5 at 6.0 eV, 0.43 at 7.0 eV and 2.5 at 9.7 eV.", "The remaining notes are on the crystal's structure and ground state.", "Its volume ends 5% smaller than in the measured structure from which it began. The calculation leaves out thermal and zero-point expansion."]}, "run_times": {"this_property": ["HSE06 single point with band energies (50 atoms, 12 k-points, bands at 4 k-points): 31 s on 16 vCPUs (AMD EPYC).", "r²SCAN+rVV10 single point with independent-particle optics (50 atoms, 40 k-points, 20-point k-mesh for the optics, 211 bands, k·p interpolation between the k-points): 34 s on 16 vCPUs (AMD EPYC).", "r²SCAN+rVV10 single point with independent-particle optics (50 atoms, 40 k-points, 1 k-point for the optics, 75 empty bands): 64 s on 16 vCPUs (Intel Xeon).", "Together these used 34 vCPU-minutes."]}}